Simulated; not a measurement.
{"film": "Mo", "face": "Mo(110)", "precursor": "MoBr4", "co_reactants": ["HI", "H2"], "about": "A calculated cycle of thermal atomic layer deposition (ALD), in growth on one face of the film itself, so it says nothing of nucleation on another material. Its values are calculated, and use a measurement only where they say so. The precursor and the process may never have been tried, and volatility wasn't calculated. * marks an adsorbed species, (g) a gas and (s) a solid. Formulas show which atoms are joined, and no multiple bonds.", "caveat": "In rev-vdW-DF2's tests of this slab with Cl, CO and an adatom, a finer k-mesh than the energies' moved an energy of adsorption by up to 0.03 eV (1.5%), a wider cell (where the site was the same) by 0.02 eV (0.8%), and more held layers by 0.02 eV (0.9%), where the percentages are of those energies' mean size.", "series": ["Thermal ALD on Mo(110) with HI and then H2, in which the metal's precursor changes", "Thermal ALD on Mo(110) from MoBr4, in which the co-reactant changes", "Thermal ALD from MoBr4 and HI and then H2, in which the film or its face changes"], "conditions": "MoBr4 at 10 Pa for 2 s, then HI at 100 Pa for 10 s, then H2 at 100 Pa for 10 s, each followed by 5 s in vacuum.", "method": {"slab": "The slab was cut from the crystal at rev-vdW-DF2's lattice (a = 3.149 Å), and is 6.7 Å thick, with its lowest 50% of atoms held.", "dft": "Plane-wave PAW DFT in our DFT code. Each adsorbed fragment and each step was calculated alone on a slab about 11 to 14 Å wide. Learned potentials proposed poses and paths, and rev-vdW-DF2 gave the structures and the adsorbates' harmonic vibrations. r²SCAN+rVV10, optB88-vdW and RPBE are single points on those. optB88-vdW is close kin to rev-vdW-DF2, so their agreement shows little. RPBE has no dispersion, and can leave a molecule unbound on those structures, which acts as a false barrier to its landing, so its kinetics means little for bulky precursors.", "network": "The steps were listed by rule: the loss of each ligand, the scissions of small fragments, chosen transfers of H and of ligands, and the ways to volatile products. A step outside that list may be faster. A metal complex or silane that any of our cycles doses is taken only in the pose in which it lands, even where a step makes it on the face. Some have a form that is lower by 0.2 to about 2 eV, so such a step can be far too slow.", "rates": "Harmonic transition-state theory, on the adsorbates' own modes less a saddle's lowest, with those under 50 cm⁻¹ raised to that, and ideal gases with their full entropy. There's no tunnelling, and equivalent paths count once. Diffusion and a molecule's landing in its adsorbed state are assumed to have no barrier. An atom joins or leaves a solid, with no barrier, as a bare adatom. On a flat face a lone one usually lies well above the solid, so the last ligand may leave more easily at a real step or island. A metal atom can also do so with one of the face's O, as at a kink, and in a further run with one halogen. Either can give etching, which may or may not be real. Where DFT's layers of a compound film's own elements, or of Al or Zn, gather into islands, atoms also pass straight between those and the solids, which can speed etching as well as growth, though a step's values are a lone adatom's. Other atoms first have to leave theirs.", "simulation": "Our own mean-field rate equations, with 15 sites a nm² and nothing fitted to measurements, ran from the clean face for up to 100 cycles. Residues can go on building up for thousands, so even a growth that isn't marked as still changing may later fall, or stop. By-products never return, one with a metal, Si or B but no C or H leaves no faster than its vapour pressure in that functional allows (where it isn't also a reactant, and the calculated solids and 100 Pa of O2 can make it up; RPBE's is often many powers of ten above the others', and can give false etching), and the face keeps its structure. In a cycle, residues stay on top and block the face, and a solid that their chemical potentials favour is only noted. The precursor was also run by itself, on the steps that all its cycles on this face share, and once more with its metal's carbides, nitrides, oxides and phosphides free to grow and one atomic layer of the film within reach. Any carbon of its own can also become graphite, with no barrier, in a third such run, and in no other. In those three its own O, and its N except on a nitride, are crowded as its other fragments are. No other solid has a surface of its own, so the model can miss the growth of an oxide that ends a real window. The cycles ended sooner only where they repeated exactly, or were very slow to integrate. Any others are marked as still changing if their deposit varied by over 5% plus 0.005 atoms a nm² in the last 30, unless they swing. A swing's mean can depend on the time steps. Bare foreign adatoms that are under 1e-20 a site name no solid, unless the face also holds islands of them, or bare carbon chains.", "crowding": "A fragment's binding weakens as in DFT's layers of it, or of one with the same two or more atoms other than H, and steeply beyond the densest, which a small cell can make too sharp for a large ligand. Any other, and NH3, is raised by the layer's spreading pressure times its van der Waals footprint, and if it's volatile by at most its binding. Any attraction in DFT's layers is left out, unless single atoms gather into islands. A gas with a calculated vapour pressure counts as volatile above 1e-4 Pa, a sharp switch that can itself start or stop the growth. Only this cycle's own layers lend their curves, so another cycle on this face may crowd the same fragment differently. A molecule that may lie on top of the layer takes almost no room, so one that evaporates slowly can pile up past a layer. A metal complex's saddle is raised as its reactants are, and any other by the mean of its two sides. There are no hydrogen bonds between unlike species, so NH3 and H2O are hindered too much. In 5678 of our rev-vdW-DF2 calculations of a fragment or a saddle in a layer of another, made after this rule was chosen, the mean rise was 0.52 eV, and 0.80 eV by this rule, whose mean error was 0.50 eV (77% of the rises' mean size). 40% of those layers were of O, CO, Cl or F, and 75% on pure metals. A full layer can jam, since a step's products need their whole size in it, which can give a false lack of growth. Growth can be very sensitive to those sizes: making one residue 7% smaller cut one cycle's a hundredfold, and giving fragments that differ only in H their own sizes, in place of one, moved some onsets by over 200 K, in several functionals alike. The model also assumes that H crowds only H, that bare metal atoms crowd only each other, that a co-reactant's own O, N, halogen, Si, B, Al or Zn species crowd only each other (but for O beside a halide or oxide precursor), and that all the rest crowd each other. In DFT's layers those groups do crowd each other. The assumption stands in for a real layer's defects and for reactions on top of it, so the groups' amounts can add up to more than a real face holds. One further run has a single group."}, "checks_against_measurements": ["This model missed our pass mark against published processes (70% of each outcome right, and temperatures within 50 K, better than guessing their median and 75% in order). So did an earlier version, whose cases guided its changes. It ran at its own doses, on flat faces, and is fitted to no case, but wasn't built blind to any. Growth counted, self-limited or not, at any temperature that the paper tried, unless one foreign solid stayed favoured. The figures are rev-vdW-DF2's. Its new cases are too few for a pass. Of 6 processes that grew the metal, it grew it in 3, but all of those are just old cases with one more dose. In 6 that grew an oxide or a nitride, it grew no metal, but nothing else either. For 7 precursors, its temperatures of decomposition were a mean 219 K from the published ones (42% of the absolute temperature; +162 K with its sign), or 120 K (23%; +40 K) if their carbon can become graphite, against 85 K for guessing their median. Many of the published ones are only upper bounds, and one is disputed. On the old cases, which are no test of the changes, it grew the metal in 19 of the 24 that did (RPBE in 4, and rev-vdW-DF2 in 2 if every adsorbate crowds every other), and wrongly in 3 of the 11 that didn't. It was off by 78 K (16%; +58 K) in 18 lowest reported temperatures of growth, against 47 K for guessing, and by 267 K (50%; +255 K) in 8 of decomposition, or 126 K (24%; +37 K) with graphite, against 86 K. Temperatures outside 50 to 650 °C count as those ends, and without graphite 9 of the 15 precursors didn't decompose below 650 °C. Most of the processes that grew the metal burn the ligands of Ru, Rh or Ir, and none confirms the model's growth from a chloride, or of a silicide or an aluminide.", "Against the tabulated enthalpies of 26 whole reactions of 12 precursors (halides, carbonyls and RuO₄), for each molecule of precursor, the mean absolute error was 1.57 eV (47% of the mean size) in rev-vdW-DF2, 1.59 (47%) in r²SCAN+rVV10, 1.94 (57%) in optB88-vdW and 1.76 (52%) in RPBE. Every one was too far uphill in every method, so the methods' spread doesn't show this error. VASP repeated three of them in all but RPBE, and was a further 0.05 to 0.36 eV uphill (2% to 13% of the error). In rev-vdW-DF2, 93 differences between them of over 0.3 eV (5.1 on average) were 15% off, and 95% had the right sign. So rev-vdW-DF2 missed our pass mark (0.5 eV and 15%). For 3 that burn two precursors' ligands, the mean absolute error was 5.53 eV (8.9% of the mean size) in rev-vdW-DF2, 4.46 (7.1%) in r²SCAN+rVV10, 5.67 (9.1%) in optB88-vdW and 4.88 (7.8%) in RPBE. So rev-vdW-DF2 missed our pass mark (the same).", "Against 15 barriers of small molecules on Ru, Rh, Ir and NiAl, derived from measurements (three are those of functionals that match molecular beams, one of them RPBE), the mean absolute error was 0.41 eV (46% of the mean size) in rev-vdW-DF2, 0.50 (55%) in r²SCAN+rVV10, 0.35 (39%) in optB88-vdW and 0.16 (18%) in RPBE. On average rev-vdW-DF2 put the 7 from the gas 0.56 eV (77%) too low, the 5 splittings on the surface 0.29 eV (31%) too low and the 3 recombinations 0.28 eV (22%) too high. In rev-vdW-DF2, 29 differences between them of over 0.2 eV (0.87 on average) were 58% off, and 86% had the right sign. So rev-vdW-DF2 missed our pass mark (0.2 eV and 25%, with differences under 50% off and 85% right in sign). RPBE met it. Trends between faces are barely tested. No measured case had a halogen, a precursor or a large ligand, or was on Mo or a silicide.", "Against 9 binding energies of H, O and small molecules on Ru, Rh and Ir, derived from measurements, the mean absolute error was 0.33 eV (29% of the mean size) in rev-vdW-DF2, 0.49 (43%) in r²SCAN+rVV10, 0.33 (29%) in optB88-vdW and 0.29 (25%) in RPBE. In rev-vdW-DF2, all of them were too strong. RPBE's error is mostly that of NH₃ and two alkanes, which it binds too weakly or not at all. In rev-vdW-DF2, 7 differences between them of over 0.2 eV (0.61 on average) were 25% off, and 100% had the right sign. So rev-vdW-DF2 missed our pass mark (0.2 eV and 25%, with differences under 50% off and 85% right in sign). Trends between faces are barely tested. No measured case had a halogen, a precursor or a large ligand, or was on Mo or a compound."], "this_network": {"fragments": 17, "steps": {"with a saddle": 8, "with no saddle on their lowest proposed path": 2, "with an estimated top": 3, "dropped, since a fragment of theirs falls apart by itself": 5}, "layers": 3}, "how_steps_are_given": "Each functional's list is the reaction energy and the barrier (electronic, in eV), and log10 of the rate constant per second at 200, 300 and 400 °C. All are for the bare face, and count from reactants that lie apart, so crowding changes them. A rate is the constant times each reactant's coverage, and a landing's is for one site at its dose's pressure. The bonds and the prefactor are rev-vdW-DF2's, and the prefactor goes with the electronic barrier at 300 °C. The lists of fastest steps rank only scissions, chosen transfers and desorption, and not additions or most other reverse steps, which may be faster.", "cycle": {"simulation": "rev-vdW-DF2's at 400 °C", "outcome": "self-limited growth", "its last cycle's balance for each Mo atom, to two figures, without traces but with side reactions, which an endless supply of gas can make huge": "MoBr4(g) + 180 HI(g) → Mo(s) + 0.23 Br2(g) + 88 H2(g) + 88 I2(g) + 3.5 HBr(g) + 1.7 I(g)", "doubt": "For its gases to leave at 400 °C, the model's crowding has to weaken their binding: I2's by at least 3.0 eV, I's by at least 1.7 eV and Br2's by at least 3.3 eV. On a real face they may stay, or react in another way.", "route": "One closed route along that cycle's net flows, for one unit of Mo. Others run beside it, so its net reaction needn't be the balance. On balance this route takes up no HI.", "net": {"reaction": "MoBr4(g) + 2 H2(g) → Mo(s) + 4 HBr(g)", "electronic energy, and free energy at 200, 300 and 400 °C with each gas at 1 bar, in eV": {"rev-vdW-DF2": [0.82, 0.17, 0.04, -0.08], "r²SCAN+rVV10": [1.23, 0.58, 0.45, 0.33], "optB88-vdW": [1.17, 0.52, 0.39, 0.27], "RPBE": [1.04, 0.39, 0.26, 0.14]}, "agreement": "The functionals agree on the sign at 300 °C, where they differ by up to 0.41 eV, or 144% of its mean size.", "by_other_methods": {"about": "Enthalpy at 298 K, partly from measurement. The gases and the solid's free atoms are in each method, in Gaussians, with rev-vdW-DF2's vibrations. The atoms condense by their elements' measured enthalpies of sublimation (CRC Handbook, 2000), and a compound forms from its elements in rev-vdW-DF2. It has no spin–orbit coupling, whose lowering of a heavy atom would put deposition further downhill. No rate or simulation uses it. Against the tabulated enthalpies of 12 reductions of gaseous halides and oxides by H₂, the mean absolute error was 0.46 eV (20% of the mean size) in ωB97M-V, 0.55 (23%) in ωB97M(2) and 0.35 (15%) in CCSD(T). So ωB97M-V missed our pass mark (0.5 eV and 15%). On the 26 reactions by which the slabs' methods were checked, the mean absolute error was 0.72 eV (21% of the mean size) in ωB97M-V, 0.85 (25%) in ωB97M(2) and 0.32 (9.4%) in CCSD(T). On the 3 that burn ligands, the mean absolute error was 1.68 eV (2.7% of the mean size) in ωB97M-V, 1.68 (2.7%) in ωB97M(2) and 0.32 (2.1%) in CCSD(T) (on the 1 that gave a value). No scored case had Rh or Ir.", "enthalpy_at_25_°C_eV": {"CCSD(T)": -0.17, "ωB97M-V": -0.33, "ωB97M(2)": 0.14}}}, "doses": [{"dose": "MoBr4", "sum": "MoBr4(g) → Mo(s) + 4 Br*", "steps": [{"step": "MoBr4(g) → MoBr4*", "rev-vdW-DF2": [-6.38, 0.0, 3.6, 3.6, 3.5], "r²SCAN+rVV10": [-6.63, 0.0, 3.6, 3.6, 3.5], "optB88-vdW": [-6.23, 0.0, 3.6, 3.6, 3.5], "RPBE": [-4.08, 0.0, 3.6, 3.6, 3.5]}, {"step": "MoBr4* → MoBr* + 3 Br*", "note": "Its top isn't a converged saddle, but is held where a learned potential's was. In DFT further bonds parted beyond its top. No minimum was found for MoBr3*, whose pieces stand for it.", "rev-vdW-DF2": [-0.85, 0.0, 12.1, 12.1, 12.1], "r²SCAN+rVV10": [-0.84, 0.0, 12.2, 12.1, 12.1], "optB88-vdW": [-0.86, 0.0, 12.1, 12.1, 12.1], "RPBE": [-1.09, 0.0, 12.1, 12.1, 12.1], "log10_prefactor": 12.1}, {"step": "MoBr* → Mo* + Br*", "note": "Its lowest proposed path had no saddle. Any further barrier is the height of a pose on that path over the lowest one.", "rev-vdW-DF2": [-0.31, 0.0, 13.0, 13.1, 13.1], "r²SCAN+rVV10": [-0.32, 0.0, 13.0, 13.1, 13.1], "optB88-vdW": [-0.29, 0.0, 13.0, 13.1, 13.1], "RPBE": [-0.22, 0.0, 12.9, 12.8, 12.7], "log10_prefactor": 13.1}, {"step": "Mo* → Mo(s)", "reaction_energy_eV": {"rev-vdW-DF2": -1.12, "r²SCAN+rVV10": -1.18, "optB88-vdW": -1.03, "RPBE": -0.99}}]}, {"dose": "HI", "sum": "4 HI(g) + 4 Br* → 4 HBr(g) + 4 I*", "steps": [{"step": "HI(g) → HI*", "times": "4", "rev-vdW-DF2": [-0.91, 0.0, 4.9, 4.8, 4.8], "r²SCAN+rVV10": [-1.01, 0.0, 4.9, 4.8, 4.8], "optB88-vdW": [-0.89, 0.0, 4.9, 4.8, 4.8], "RPBE": [-0.32, 0.0, 4.9, 4.8, 4.8]}, {"step": "Br* + HI* → HBr* + I*", "times": "4", "rev-vdW-DF2": [0.11, 0.19, 10.8, 11.1, 11.3], "r²SCAN+rVV10": [0.12, 0.21, 10.7, 11.0, 11.2], "optB88-vdW": [0.12, 0.21, 10.7, 11.0, 11.2], "RPBE": [0.11, 0.24, 10.4, 10.7, 11.0], "bonds_at_the_saddle": "I–H 1.95 Å, H–Br 1.79 Å", "log10_prefactor": 12.8}, {"step": "HBr* → HBr(g)", "times": "4", "rev-vdW-DF2": [0.52, 0.52, 9.7, 10.5, 11.1], "r²SCAN+rVV10": [0.58, 0.58, 9.0, 9.9, 10.6], "optB88-vdW": [0.5, 0.5, 9.8, 10.6, 11.2], "RPBE": [-0.05, 0.0, 13.0, 13.1, 13.1], "log10_prefactor": 15.1}]}, {"dose": "H2", "sum": "2 H2(g) + 4 I* → 4 HI(g)", "steps": [{"step": "H2(g) → H2*", "times": "2", "rev-vdW-DF2": [-0.4, 0.0, 5.8, 5.7, 5.7], "r²SCAN+rVV10": [-0.49, 0.0, 5.8, 5.7, 5.7], "optB88-vdW": [-0.35, 0.0, 5.8, 5.7, 5.7], "RPBE": [-0.21, 0.0, 5.8, 5.7, 5.7]}, {"step": "H2* → 2 H*, with no saddle by assumption", "times": "2", "note": "Many starts of H2* fell apart as they relaxed on the learned potential PET-MAD, so the simulation lets it split and rejoin with no saddle, beside any path that has one. DFT didn't test that.", "reaction_energy_eV": {"rev-vdW-DF2": -1.01, "r²SCAN+rVV10": -1.13, "optB88-vdW": -0.99, "RPBE": -0.95}}, {"step": "H* + I* → HI*", "times": "4", "rev-vdW-DF2": [2.44, 2.46, -13.0, -8.4, -5.2], "r²SCAN+rVV10": [2.66, 2.68, -15.2, -10.3, -6.8], "optB88-vdW": [2.44, 2.46, -12.9, -8.4, -5.2], "RPBE": [2.37, 2.41, -12.4, -8.0, -4.9], "bonds_at_the_saddle": "I–H 1.74 Å", "log10_prefactor": 13.2}, {"step": "HI* → HI(g)", "times": "4", "rev-vdW-DF2": [0.91, 0.91, 5.8, 7.4, 8.5], "r²SCAN+rVV10": [1.01, 1.01, 4.8, 6.6, 7.8], "optB88-vdW": [0.89, 0.89, 6.1, 7.6, 8.7], "RPBE": [0.32, 0.32, 12.2, 12.6, 12.9], "log10_prefactor": 15.4}]}]}, "competing_reactions": {"fastest_steps_of_each_reactant_and_ligand": {"MoBr4*": [{"step": "MoBr4* → MoBr2* + 2 Br*, with no saddle by assumption", "note": "Many starts of MoBr4* fell apart as they relaxed on the learned potential PET-MAD, so the simulation lets it split and rejoin with no saddle, beside any path that has one. DFT didn't test that.", "reaction_energy_eV": {"rev-vdW-DF2": -0.76, "r²SCAN+rVV10": -0.69, "optB88-vdW": -0.8, "RPBE": -1.07}}, {"step": "MoBr4* → MoBr* + 3 Br*", "values": "as above"}, {"step": "MoBr4* → MoBr4(g)", "rev-vdW-DF2": [6.38, 6.38, -49.0, -37.4, -29.2], "r²SCAN+rVV10": [6.63, 6.63, -51.6, -39.5, -31.0], "optB88-vdW": [6.23, 6.23, -47.4, -36.1, -28.1], "RPBE": [4.08, 4.08, -24.5, -17.1, -12.0], "log10_prefactor": 18.7}], "HI*": [{"step": "HI* → H* + I*", "rev-vdW-DF2": [-2.44, 0.02, 12.4, 12.4, 12.4], "r²SCAN+rVV10": [-2.66, 0.01, 12.4, 12.4, 12.4], "optB88-vdW": [-2.44, 0.03, 12.3, 12.3, 12.3], "RPBE": [-2.37, 0.04, 12.1, 12.1, 12.2], "bonds_at_the_saddle": "I–H 1.74 Å", "log10_prefactor": 12.5}, {"step": "Br* + HI* → HBr* + I*", "values": "as above"}, {"step": "HI* → HI(g)", "values": "as above"}], "H2*": [{"step": "H2* → 2 H*", "rev-vdW-DF2": [-1.01, 0.07, 12.9, 12.9, 13.0], "r²SCAN+rVV10": [-1.13, 0.05, 13.0, 13.1, 13.1], "optB88-vdW": [-0.99, 0.09, 12.7, 12.8, 12.8], "RPBE": [-0.95, 0.07, 12.9, 12.9, 12.9], "bonds_at_the_saddle": "H–H 1.02 Å", "log10_prefactor": 13.5}, {"step": "H2* → H2(g)", "rev-vdW-DF2": [0.4, 0.4, 10.5, 11.1, 11.6], "r²SCAN+rVV10": [0.49, 0.49, 9.5, 10.3, 10.9], "optB88-vdW": [0.35, 0.35, 11.0, 11.6, 11.9], "RPBE": [0.21, 0.21, 12.6, 12.8, 13.0], "log10_prefactor": 14.7}]}, "the_precursor_alone": {"about": "One dose and purge of the precursor on the clean face at 400 °C, in rev-vdW-DF2's simulation.", "gases_given_off_less_taken_up_per_nm2": {"MoBr4(g)": -1.8, "Br2(g)": 0.088}, "left_on_each_nm2": {"Br*": 7.2}, "one_of_its_routes": "MoBr4(g) → Mo(s) + 4 Br*", "steps": [{"step": "MoBr4(g) → MoBr4*", "values": "as above"}, {"step": "MoBr4* → MoBr2* + 2 Br*, with no saddle by assumption", "values": "as above"}, {"step": "MoBr2* → MoBr* + Br*", "rev-vdW-DF2": [-0.09, 0.23, 10.0, 10.5, 10.8], "r²SCAN+rVV10": [-0.15, 0.16, 10.8, 11.1, 11.3], "optB88-vdW": [-0.06, 0.29, 9.4, 9.9, 10.3], "RPBE": [-0.02, 0.43, 7.9, 8.7, 9.3], "bonds_at_the_saddle": "Mo–Br 3.33 Å", "log10_prefactor": 12.5}, {"step": "MoBr* → Mo* + Br*", "values": "as above"}, {"step": "Mo* → Mo(s)", "values": "as above"}]}, "by_thermodynamics": {"about": "Each reactant's most favourable overall reaction by itself or with the film, whatever its rate, among the calculated solids and this network's gases, by rev-vdW-DF2's free energy at 300 °C.", "MoBr4": {"reaction": "Mo(s) + MoBr4(g) → 2 MoBr2(s)", "electronic energy, and free energy at 200, 300 and 400 °C with each gas at 1 bar, in eV": {"rev-vdW-DF2": [-2.62, -1.41, -1.17, -0.94], "r²SCAN+rVV10": [-2.61, -1.39, -1.16, -0.92], "optB88-vdW": [-2.76, -1.55, -1.31, -1.08], "RPBE": [-1.09, 0.12, 0.36, 0.59]}, "agreement": "The functionals disagree on the sign at 300 °C, where they differ by up to 1.67 eV, or 167% of its mean size."}, "HI": {"reaction": "1/2 Mo(s) + HI(g) → 1/2 MoI2(s) + 1/2 H2(g)", "electronic energy, and free energy at 200, 300 and 400 °C with each gas at 1 bar, in eV": {"rev-vdW-DF2": [-0.92, -0.44, -0.35, -0.26], "r²SCAN+rVV10": [-1.01, -0.53, -0.44, -0.35], "optB88-vdW": [-1.03, -0.55, -0.46, -0.37], "RPBE": [-0.55, -0.06, 0.03, 0.12]}, "agreement": "The functionals disagree on the sign at 300 °C, where they differ by up to 0.49 eV, or 153% of its mean size."}, "H2": "none"}, "decomposition_in_the_gas": {"method": "Single points in Gaussian bases in our DFT code, on PBE0-D3(BJ) structures, for the single steps that a search with the learned potential OrbMol-v2 found likeliest. Saddles have transition-state theory's rates, and bonds that break without one a ceiling, from rejoining at every collision. The rates are for 10 Pa of the vapour in 100 Pa of N2, and are forward ones alone, so less is lost where the products rejoin. Surfaces, chains and routes of several steps aren't counted, and can be far faster. Against 5 measured rates of silanes' and aluminium alkyls' eliminations at high pressure, the rates were off by a mean factor of 18.1 in ωB97M-V, 19.8 in PBE0-D3(BJ) and 86.0 in r²SCAN-D4. As free-energy barriers, in ωB97M-V, 8 differences between them of over 0.2 eV (0.68 on average) were 29% off, and 100% had the right sign. So ωB97M-V missed our pass mark (tenfold, with differences under 50% off and 85% right in sign). No transition metal's rate was checked, nor the slowing at low pressure. These rates aren't in the simulation.", "MoBr4": {"fastest_at_400_°C": "MoBr4 → MoBr3 + Br", "log10 of a ceiling on the calculated channels' forward rate per second at 200, 300 and 400 °C": {"ωB97M-V": [-12.1, -7.7, -4.7], "PBE0-D3(BJ)": [-14.4, -9.6, -6.3], "r²SCAN-D4": [-16.7, -11.4, -7.8], "ωB97M(2)": [-14.8, -9.8, -6.5], "CCSD(T)": [-13.7, -9.0, -5.8]}}, "HI": {"fastest_at_400_°C": "HI → H + I", "log10 of a ceiling on the calculated channels' forward rate per second at 200, 300 and 400 °C": {"ωB97M-V": [-24.1, -18.8, -15.0], "PBE0-D3(BJ)": [-24.3, -18.9, -15.1], "r²SCAN-D4": [-24.6, -19.2, -15.3], "ωB97M(2)": [-24.9, -19.4, -15.6], "CCSD(T)": [-25.1, -19.6, -15.7]}}, "H2": {"fastest_at_400_°C": "H2 → 2 H", "log10 of a ceiling on the calculated channels' forward rate per second at 200, 300 and 400 °C": {"ωB97M-V": [-39.8, -31.6, -25.8], "PBE0-D3(BJ)": [-38.0, -30.1, -24.5], "r²SCAN-D4": [-39.4, -31.3, -25.6], "ωB97M(2)": [-39.8, -31.6, -25.8], "CCSD(T)": [-40.2, -31.9, -26.1]}}}}, "simulated_growth": {"about": "Simulated every 25 °C. Growth is the metal's atoms a nm² in the last cycle, and counts from 0.15. It's unlimited, as in chemical vapour deposition, if it's over 30 or if a dose of the precursor by itself still deposits over a quarter as much after 200 to 1,900 s of it, on the shared steps, which lack any traps or routes that this cycle's add. That deposit may then still be changing, by tenfold or more. What one reactant deposits otherwise is named at about that share, and etching is a net loss of the metal. Such rates assume an endless supply of gas. Self-limited growth needn't be saturated, since the cycle may clear the residues that stop a reactant by itself. A window is where growth is self-limited, the metal's share of the deposit is within 9 at.% of the film's, the precursor doesn't go on depositing with its residues, and no foreign solid is named. One is named only if it's favoured at the end of every dose (in unlimited growth, of the precursor's), among the elements and the incomplete set of compounds, nearly all binary, that were calculated. The face also has to hold over one atom a nm² of each of its foreign elements, even if only in whole ligands, so a solid may be favoured within a window too. Of several, the one that gains most for each of its atoms is named, though another may be more stable. All four functionals put every checked deposition from a halide, a carbonyl or RuO4 too far uphill, by about half of its enthalpy's mean size, so a lack of growth, or etching, may be false even where they agree.", "doubt": "Up to 400 °C the film is etched as MoBr3 in only some functionals (400 °C in RPBE), so that may be their error. At 400 °C that gas's vapour pressure is about 1e-4 Pa in rev-vdW-DF2, 1e-5 Pa in r²SCAN+rVV10, 1e-4 Pa in optB88-vdW and 1e8 Pa in RPBE.", "rev-vdW-DF2": {"outcomes": {"50 to 100 °C": "no growth of Mo, with solid MoI2 favoured", "125 to 350 °C": "no growth of Mo", "375 to 425 °C": "self-limited growth", "450 to 650 °C": "unlimited growth"}, "°C": [100, 150, 200, 250, 300, 350, 400], "Mo in a cycle": [0, 0.018, 0.014, 0.013, 0.018, 0.074, 0.32], "Mo from the precursor alone": [0, 0, 0, 0, 0, 0.02, 0.054], "at_350_°C_where_the_cycles_give_no_growth": {"left_on_each_nm2": {"I*": 7.1, "Br*": 6.9}, "most_limiting_step": "2 Br* → Br2(g), in the dose and purge of MoBr4. Its barrier on the bare face is 5.62 eV. Made ten times faster both ways, it raises the growth a few cycles later from 0.074 to 0.15, the most of 11 tried that pile up no residue. Over the last 20 of 200 more cycles the mean growth is 0.15 with that haste, and 0.074 without."}}, "r²SCAN+rVV10": {"outcomes": {"50 to 175 °C": "no growth of Mo, with solid MoI2 favoured", "200 to 425 °C": "no growth of Mo", "450 to 550 °C": "self-limited growth", "575 to 650 °C": "unlimited growth"}, "°C": [100, 150, 200, 250, 300, 350, 400], "Mo in a cycle": [0, 0.0062, 0.075, 0.018, 0.014, 0.018, 0.055], "Mo from the precursor alone": [0, 0, 0, 0, 0, 0, 0], "at_400_°C_where_the_cycles_give_no_growth": {"left_on_each_nm2": {"I*": 7.1, "Br*": 7.0}, "most_limiting_step": "Br* + HI* → HBr* + I*, in the dose and purge of HI. Its barrier on the bare face is 0.21 eV. Made ten times faster both ways, it raises the growth a few cycles later from 0.055 to 0.12, the most of 11 tried that pile up no residue. Over the last 20 of 200 more cycles the mean growth is 0.12 with that haste, and 0.055 without."}}, "optB88-vdW": {"outcomes": {"50 to 150 °C": "no growth of Mo, with solid MoI2 favoured", "175 to 375 °C": "no growth of Mo", "400 to 450 °C": "self-limited growth", "475 °C": "unlimited growth, with solid MoBr2 favoured", "500 to 650 °C": "unlimited growth"}, "°C": [100, 150, 200, 250, 300, 350, 400], "Mo in a cycle": [0, 0.0099, 0.0087, 0.0091, 0.014, 0.05, 0.25], "Mo from the precursor alone": [0, 0, 0, 0, 0, 0.0088, 0.022], "at_375_°C_where_the_cycles_give_no_growth": {"left_on_each_nm2": {"I*": 7.1, "Br*": 6.7}, "most_limiting_step": "Br* + HI* → HBr* + I*, in the dose and purge of HI. Its barrier on the bare face is 0.21 eV. Made ten times faster both ways, it raises the growth a few cycles later from 0.12 to 0.27, the most of 11 tried that pile up no residue. Over the last 20 of 200 more cycles the mean growth is 0.27 with that haste, and 0.12 without."}}, "RPBE": {"outcomes": {"50 to 200 °C": "no growth of Mo", "225 to 375 °C": "self-limited growth", "400 to 650 °C": "etching"}, "°C": [100, 150, 200, 250, 300, 350, 400], "Mo in a cycle": [0, 0.011, 0.065, 0.44, 0.46, 0.45, -0.32], "Mo from the precursor alone": [0, 0, 0, 0, 0, -0.1, -1.0], "at_200_°C_where_the_cycles_give_no_growth": {"left_on_each_nm2": {"I*": 7.1, "Br*": 6.9}, "most_limiting_step": "2 I* → I2(g), in the dose and purge of HI. Its barrier on the bare face is 4.28 eV. Made ten times faster both ways, it raises the growth a few cycles later from 0.065 to 0.15, the most of 10 tried that pile up no residue. Over the last 20 of 200 more cycles the mean growth is 0.15 with that haste, and 0.065 without."}}, "rev-vdW-DF2, if every adsorbate crowds every other": {"50 to 125 °C": "no growth of Mo", "150 to 475 °C": "self-limited growth", "500 to 650 °C": "unlimited growth"}, "rev-vdW-DF2, if a metal atom can join or leave the film with one halogen, as at a kink": {"50 to 100 °C": "no growth of Mo, with solid MoI2 favoured", "125 to 350 °C": "no growth of Mo", "375 to 425 °C": "self-limited growth", "450 to 650 °C": "unlimited growth"}}, "one_simulated_cycle": {"about": "Cycle 4 of rev-vdW-DF2's simulation at 400 °C, on each nm². Only the largest amounts are given.", "doses": [{"dose": "MoBr4", "gases_given_off_less_taken_up": {"MoBr4(g)": -0.32, "Br2(g)": 0.073}, "left_after_its_purge": {"Br*": 7.2, "I*": 7.1}}, {"dose": "HI", "gases_given_off_less_taken_up": {"HI(g)": -57, "I2(g)": 28, "H2(g)": 28, "HBr(g)": 1.1, "I(g)": 0.54}, "left_after_its_purge": {"I*": 7.1, "Br*": 6.0}}, {"dose": "H2", "gases_given_off_less_taken_up": {"HI(g)": 0.013, "H2(g)": -0.0074}, "left_after_its_purge": {"I*": 7.1, "Br*": 6.0}}]}, "simulated_window_up_to_400_°C": {"rev-vdW-DF2": "375 to 400 °C", "r²SCAN+rVV10": "none", "optB88-vdW": "400 °C", "RPBE": "225 to 375 °C", "agreement": "The functionals disagree on whether there is one.", "rev-vdW-DF2, if every adsorbate crowds every other": "150 to 400 °C", "rev-vdW-DF2, if a metal atom can join or leave the film with one halogen, as at a kink": "375 to 400 °C", "caveat": "Within rev-vdW-DF2's window, a long dose of the precursor by itself favours solid MoBr2. It might go on decomposing on that solid, which the model can't show, so a real window may end far lower."}}